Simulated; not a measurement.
{"formula": "BaGe3", "space_group": "P6_3/mmc", "property": "plasma frequency and Fermi velocity", "method": {"name": "r²SCAN", "program": "The DFT code and BoltzTraP2 26.3.1", "known_error": "In our tests on 28 metals, its plasma frequencies missed the measured ones by 13% in the median and were mostly too high, most of all in the magnets Fe and FeSn, at 1.7 and 2.6 times the measured."}, "notes": ["BoltzTraP2 interpolated the bands from 3744 irreducible k-points. The sums over the Fermi surface are at 300 K, without spin–orbit coupling. The plasma frequency is Drude's, unscreened. All electrons are taken to have one mean free path λ, which isn't calculated. Correlations that make electrons heavier are left out."], "caution": "Some of these results are doubtful; see the notes after them.", "structure": {"cell": {"a": 6.851, "c": 5.129}, "sites": [["Ba", "2c", "1/3", "2/3", 0.25], ["Ge", "6h", 0.8746, 0.7492, 0.25]], "relaxed_in": "r²SCAN", "starting_structure": "a calculated one from the Materials Project"}, "values": {"plasma_frequency_eV": 5.7, "rms_fermi_velocity_1e5_m_per_s": 10.8, "resistivity_times_mean_free_path_1e-16_ohm_m2": 18.4, "lowest_plasma_frequency_eV": 2.48, "highest_plasma_frequency_eV": 9.23, "resistivity_times_mean_free_path_along_best_axis_1e-16_ohm_m2": 8.21, "resistivity_times_mean_free_path_along_worst_axis_1e-16_ohm_m2": 48.3}, "ground_state": {"method": "r²SCAN", "program": "dft", "energy_above_hull_meV_per_atom": 83, "magnetic_order": "none"}, "notes_on_the_results": {"notes": ["The plasma frequency is 2.48 eV in the ab plane and 9.23 along c, with a root mean square of 5.70.", "The resistivity times λ is 48.3 × 10⁻¹⁶ Ω m² in the ab plane and 8.21 along c, with a harmonic mean of 18.4.", "Its free electrons move almost only along one direction. Such a metal often opens a gap by a Peierls distortion, which needs a larger cell or less symmetry than the relaxation allows.", "The remaining notes are on the crystal's structure and ground state.", "Learned potentials relaxed some other structures of this formula and put them higher, and DFT didn't calculate them, so one may still be lower."]}, "run_times": {"this_property": ["r²SCAN single point with band energies, 2 runs (8 atoms, 288 k-points): 9 s (bands at 40 k-points) and 12 s (bands at 98 k-points) on 4 vCPUs (AMD EPYC).", "r²SCAN single point with band energies, 10 runs (8 atoms, 288 k-points): from 12 s (bands at 320 k-points) to 71 s (bands at 1,872 k-points) on 16 vCPUs, summing to 4.8 min.", "BoltzTraP2, band interpolation and Boltzmann transport, 5 runs (8 atoms, 4 bands): from 7 s (40 irreducible k-points) to 21 s (1,425 irreducible k-points) on 4 vCPUs (AMD EPYC), summing to 53 s.", "BoltzTraP2, band interpolation and Boltzmann transport (8 atoms, 4 bands, 3,744 irreducible k-points): 81 s on 32 vCPUs (Intel Xeon).", "Together these used 2.1 vCPU-hours."]}}